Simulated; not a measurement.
{"formula": "MgSn2O5", "space_group": "Cmcm", "property": "point defect", "of": {"defect": "Al on Mg's site"}, "method": {"name": "r²SCAN supercell at one k-point, searched from several starting structures in PBEsol, corrected for its size, and set against HSE06's band edges", "program": "VASP 6.6.1, with our DFT code for the band edges and the permittivity, and pydefect 0.10.1 for the correction", "known_error": "Twenty donors' levels were 0.15 eV from measured ones on average, but the seven deeper than 0.1 eV were 0.4 off and the worst 1.4; formation energies were 0.5 eV off for Schottky and Frenkel pairs, nearly all in halides, and a like calculation of neutral oxygen vacancies was 0.8 eV off."}, "notes": ["Charges from +1 to −1 were calculated, in a supercell of 80 atoms whose images lie 10.2 Å apart. There, at one mean-value k-point, away from Γ, VASP relaxed ten defect structures with PBEsol, and then, with r²SCAN, the best at each charge that the defect held. A relaxation stops, often at its first step in the second functional, once it is predicted to gain under 4 meV more in the first or 8 meV in the second, and that gain is counted. One that runs out of steps may have up to 50 meV left. The size correction (after Kumagai and Oba) uses a static permittivity of 8.1 to 10.8 by axis.", "The remaining notes are on the crystal's structure and ground state.", "The gap in r²SCAN is typically 20 to 30% too narrow, by our tests."], "caution": "Some of these results are doubtful; see the notes after them.", "values": {"host_band_gap_eV": 3.6, "stable_charges": [1, 0], "transition_levels": [{"charges": "+1/0", "above_valence_band_eV": 3.55, "below_conduction_band_eV": 0.05, "kind": "shallow donor"}], "formation_energy_with_fermi_level_at_valence_band_top_eV": {"+1": -2.36, "0": 1.19}, "formation_energy_with_fermi_level_in_mid_gap_eV": -0.56, "growth_for_these_energies": {"favours_the_defect": "most", "chemical_potentials_from_elements_at_0_K_eV": {"Al": -4.19, "Mg": -3.18}, "in_equilibrium_with": ["the phases into which the crystal would decompose, in its place", "elemental Sn", "solid SnO₂ from the Materials Project", "solid Mg₂SnO₄ from Alexandria", "solid MgAl₂O₄ from the Materials Project"]}}, "structure": {"cell": {"a": 3.941, "b": 10.319, "c": 10.214}, "sites": [["Mg", "4c", 0, 0.1877, 0.25], ["Sn", "8f", 0, 0.1356, 0.5666], ["O", "4c", 0, 0.7745, 0.25], ["O", "8f", 0, 0.0516, 0.1151], ["O", "8f", 0, 0.3059, 0.0642]], "relaxed_in": "r²SCAN", "starting_structure": "a calculated one from the Materials Project"}, "ground_state": {"method": "r²SCAN", "program": "our DFT code", "energy_above_hull_meV_per_atom": 57, "magnetic_order": "none"}, "notes_on_the_results": {"notes": ["Aligned by the mean electrostatic potential, HSE06's valence-band top lies 0.76 eV below r²SCAN's, and its conduction-band bottom 0.21 eV above r²SCAN's, whose gap is 2.62 eV with the supercell's settings. These values leave out spin–orbit coupling, which hardly changes the ground state's gap. Unless it is said below, a deep level stays put while those edges move, so its depth changes by that edge's shift.", "The level (+1/0) is shallow: no deeper state of its electron was found by a search that began in PBEsol, and a hydrogen-like model with a calculated band mass of 0.3 free-electron masses binds it by roughly 0.048 eV.", "At a charge of +1, it has 6 O at 1.85 to 2.16 Å, where Mg had 6 O at 1.97 to 2.26 Å.", "These energies put the crystal 57 meV per atom above its competing phases of other formulas, so it is taken as level with them, which narrows the chemical potentials' range or fixes them.", "At a charge of −1 the extra electrons spread widely from each of the search's usual starting structures that settled in PBEsol, whose conduction band lies too low. So four distorted starting structures were relaxed again at a k-point where that band lies 0.99 eV higher. None gave a settled structure with those electrons localised in the gap. A DX centre isn't ruled out.", "O₂ is taken as no richer than at 1000 K and 1 bar, and all else is at 0 K. With the Fermi level less than 2.36 eV above the valence-band top its energy is below zero, so it would form until it had pushed the Fermi level back. No growth is in equilibrium with so unstable a crystal. Its own atoms' chemical potentials are on average 0.06 eV higher than those that are used, and one element's may be many times that, which would shift the formation energies, but not the levels.", "Only the nearest neighbours are listed, so longer bonds may be left out. HSE06 often makes so wide a gap too narrow, by a few tenths of an eV or, in the widest, by over 2 eV, so levels may lie further from one edge or both than is given, and one just inside the true gap may be missed. The edges' error also passes into the formation energies of charged states, and of those with a shallow or localised carrier."]}, "run_times": {"this_property": ["Our DFT code, r²SCAN single point (16 atoms, 48 k-points): 13 s on 4 vCPUs (Intel Xeon Platinum 8488C).", "Our DFT code, HSE06 single point with band energies (16 atoms, 81 k-points, bands at 3 k-points): 86 s on 16 vCPUs (AMD EPYC).", "Our DFT code, r²SCAN single point with band energies (16 atoms, 96 k-points, bands at 4 k-points): 8 s on 4 vCPUs (Intel Xeon 6975P-C).", "Our DFT code, r²SCAN DFPT Γ-point phonons, permittivity and Born charges with their ground state (16 atoms, 80 k-points, further k-points of its own for the field's response): 88 s on 4 vCPUs (Intel Xeon 6975P-C).", "pydefect, finite-size charge corrections, 11 runs: 2 to 3 s each on 4 vCPUs (AMD EPYC), summing to 27 s.", "Its runs, timed or not, include those on the perfect crystal, and any on an element, but not those behind its hull of competing phases."]}}